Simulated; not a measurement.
{"formula": "Mg2Pd4Pt2B", "space_group": "I4/mmm", "property": "Bader charges", "method": {"name": "r²SCAN, with Bader's analysis of the density", "program": "our DFT code", "known_error": "In our tests on over 100 crystals, our DFT code's and VASP's mean charges of an element differed by 0.01 e in the median, and by about 0.3 e at most, in perchlorates, where our DFT code's match a calculation with all the electrons."}, "notes": ["A Bader charge is not an oxidation state: in a salt it's usually smaller, and in an alloy it also counts how the atoms share the space.", "Our own script averages the atoms' charges, and gives any maximum of the density on a bond between two like atoms of a non-metal or metalloid to those atoms.", "Electrons between the atoms, as in an electride, count as an atom's unless the density has a maximum there.", "The values leave out spin–orbit coupling."], "values": {"mean_charges_e": {"Mg": 1.64, "Pd": -0.46, "Pt": -0.92, "B": 0.42}, "mean_basin_volumes_Å3": {"Mg": 5.5, "Pd": 18.0, "Pt": 21.2, "B": 5.3}}, "structure": {"cell": {"a": 5.733, "c": 7.978}, "sites": [["Mg", "4d", 0, 0.5, 0.25], ["Pd", "8h", 0.257, 0.257, 0], ["Pt", "4e", 0, 0, 0.2569], ["B", "2a", 0, 0, 0]], "relaxed_in": "r²SCAN", "starting_structure": "a calculated one from the Alexandria database"}, "ground_state": {"method": "r²SCAN", "program": "our DFT code", "energy_above_hull_meV_per_atom": 0, "magnetic_order": "none"}, "run_times": {"this_property": ["Our DFT code, r²SCAN single point with Bader charges (9 atoms, 9×9×9 k-mesh): 40 s on 4 vCPUs (AMD EPYC)."]}}